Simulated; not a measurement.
{"formula": "Y3MnGa3", "space_group": "C2/m", "property": "relaxed structure and formation energy", "method": {"name": "r²SCAN", "program": "dft", "known_error": "On magnetic metals in our tests, it missed measured formation enthalpies by 0.08 eV per atom and volumes by 2% on average. Its competing phases and elements may have used any of our builds. Put on one zero, their energies agreed within 0.13 meV per atom in nine of ten, but about one magnetic run in fifty ended in another state."}, "notes": ["The hull is built from a list of measured and predicted phases of these elements, in the same method. Most of those were relaxed by a learned potential and then loosely by DFT, which in a few left the potential's cell as it was.", "In our tests the cohesive energies of 22 transition metals missed by 0.4 eV per atom on average, and a compound carries its elements' errors in proportion.", "The states at the Fermi level are averaged over about 0.1 eV.", "A label such as Y1 counts that element's sites, in the structure's order.", "The formation energy is relative to hcp Y (ferromagnetic in r²SCAN, unlike the real metal; the moments lower that metal by about 40 meV per Y atom), antiferromagnetic δ-Mn (lower in r²SCAN than its usual form) and α-Ga.", "Our list of phases has no other structure of this formula, so none was compared.", "r²SCAN can give a metal moments that are too large, or that the real one lacks, and can choose the wrong order."], "values": {"formation_energy_eV_per_atom": -0.65, "energy_above_hull_meV_per_atom": 9, "cohesive_energy_eV_per_atom": 4.09, "band_gap_eV": 0.0, "states_at_fermi_level_per_eV_per_atom": 0.47, "unenhanced_sommerfeld_coefficient_mJ_per_K2_per_mol_of_atoms": 1.11, "density_g_per_cm3": 5.6, "volume_Å3_per_atom": 22.49, "magnetic_order": "ferromagnetic", "kind_of_order_is_decided_in_this_method": true, "net_moment_μB_per_formula_unit": 2.8, "dimensions_of_bonding": 3, "is_polar": false, "nearest_neighbours_Å": {"Mn–Ga": 2.54, "Ga–Ga": 2.57, "Y–Ga": 3.02}, "neighbours": {"Y1": "6 Ga (2 at 3.02, 2 at 3.10 and 2 at 3.16 Å), 4 Mn (2 at 3.17, 1 at 3.24 and 1 at 3.26 Å) and 4 Y (1 at 3.64, 1 at 3.70 and 2 at 3.78 Å) [1 more Ga at 3.59 Å]", "Y2": "7 Ga at 3.05 to 3.19 Å and 8 Y at 3.65 to 4.06 Å", "Y3": "6 Ga at 3.04 to 3.24 Å, 2 Mn at 3.29 Å and 6 Y at 3.65 to 3.80 Å", "Mn": "4 Ga (2 at 2.54, 1 at 2.64 and 1 at 2.70 Å) and 6 Y at 3.17 to 3.29 Å", "Ga1": "3 Mn (2 at 2.54 and 1 at 2.64 Å), 1 Ga at 2.72 Å and 5 Y (1 at 3.04, 2 at 3.10 and 2 at 3.16 Å)", "Ga2": "2 Ga at 2.57 and 2.60 Å (104° apart) and 7 Y (4 at 3.05, 1 at 3.16 and 2 at 3.19 Å)", "Ga3": "1 Ga at 2.60 Å, 1 Mn at 2.70 Å and 7 Y at 3.02 to 3.24 Å"}, "shortest_distances_of_other_pairs_Å": {"Mn–Mn": 3.4}, "lowest_mixture_of_other_formulas": [{"formula": "YGa", "space_group": "Cmcm", "share_of_atoms": 0.571, "formation_energy_eV_per_atom": -0.764, "structure_is_from": "the Materials Project"}, {"formula": "YMnGa", "space_group": "P-62m", "share_of_atoms": 0.429, "formation_energy_eV_per_atom": -0.518, "structure_is_from": "our own calculations"}], "energy_above_that_mixture_meV_per_atom": 9}, "structure": {"cell": {"a": 11.015, "b": 4.318, "c": 14.09, "beta": 110.03}, "sites": [["Y", "4i", 0.0224, 0, 0.3779], ["Y", "4i", 0.1041, 0, 0.9209], ["Y", "4i", 0.2399, 0, 0.2278], ["Mn", "4i", 0.2577, 0, 0.595], ["Ga", "4i", 0.3691, 0, 0.4562], ["Ga", "4i", 0.3925, 0, 0.9252], ["Ga", "4i", 0.4644, 0, 0.7678]], "relaxed_in": "r²SCAN", "before_relaxation": {"source": "a guess, made by putting other elements into a known structure and scaling its cell", "space_group": "C2/m", "cell": {"a": 11.007, "b": 3.989, "c": 14.968, "beta": 107.65}, "sites": [["Y", "4i", 0.0274, 0, 0.3827], ["Y", "4i", 0.1142, 0, 0.9226], ["Y", "4i", 0.2389, 0, 0.2423], ["Mn", "4i", 0.2734, 0, 0.6209], ["Ga", "4i", 0.354, 0, 0.4628], ["Ga", "4i", 0.389, 0, 0.9237], ["Ga", "4i", 0.4812, 0, 0.7703]]}}, "notes_on_the_results": {"notes": ["DFT reaches this structure both by itself and after a learned potential has taken the relaxation's first steps. No distortion of lower symmetry was looked for, except any that an order of spins or orbitals brings, so the crystal may be unstable against one."]}, "run_times": {"relaxation_and_ground_state": ["The learned potential PET-OMat, first guess at the structure, which DFT may not use (14 atoms): 11 s on 4 vCPUs (Intel Xeon).", "r²SCAN single point, 2 runs (14 atoms, 36 k-points, spin-polarised): 27 to 31 s each on 4 vCPUs (AMD EPYC).", "r²SCAN single point, 26 runs (spin-polarised): from 14 s (14 atoms, 162 k-points, light settings) to 3.6 min (56 atoms, 96 k-points) on 16 vCPUs (AMD EPYC), summing to 21 min.", "r²SCAN relaxation, 5 runs (spin-polarised): from 12 s (14 atoms, 54 k-points, 2 steps) to 2.0 min (56 atoms, 30 k-points, 4 steps) on 16 vCPUs (AMD EPYC), summing to 4.0 min.", "r²SCAN single point with band energies (14 atoms, 384 k-points, bands at 232 k-points, spin-polarised): 65 s on 16 vCPUs (AMD EPYC).", "Together these used 6.9 vCPU-hours."]}}